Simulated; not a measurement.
{"formula": "GdRu2", "space_group": "P6_3/mmc", "property": "relaxed structure and ground state", "method": {"name": "PBEsol", "program": "dft", "in_general": "The crystal is relaxed with density functional theory in a plane-wave PAW code, using PBEsol, a GGA functional, with spin. DFT starts from a learned potential's guess (PET-MAD or PET-OMat) where that lies near the starting structure, and from the starting structure too where the guess goes far. A few collinear magnetic orders are tried wherever a moment survives, and the relaxation keeps the starting symmetry unless such an order lowers it. All this is at 0 K, for perfectly ordered crystals, without zero-point energy, spin–orbit coupling, a Hubbard U or long-range dispersion forces."}, "values": {"volume_Å3_per_atom": 17.34, "density_g_per_cm3": 11.47, "formation_energy_eV_per_atom": -0.231, "band_gap_eV": 0.0, "magnetic_order": "ferromagnetic", "net_spin_moment_μB_per_formula_unit": 6.83, "largest_atomic_spin_moment_μB": 6.98}, "structure": {"cell": {"a": 5.211, "c": 8.851}, "sites": [["Gd", "4f", "1/3", "2/3", 0.067], ["Ru", "2a", 0, 0, 0], ["Ru", "6h", 0.8301, 0.6602, 0.25]], "relaxed_in": "PBEsol", "starting_structure": "a calculated one from the Open Quantum Materials Database", "before_relaxation": {"space_group": "P6_3/mmc", "cell": {"a": 5.271, "c": 8.945}, "sites": [["Gd", "4f", "1/3", "2/3", 0.0667], ["Ru", "2a", 0, 0, 0], ["Ru", "6h", 0.8298, 0.6596, 0.25]]}}, "notes_on_the_results": {"notes": ["Relaxed GdRu₂: space group P6_3/mmc, 12 atoms in the primitive cell, 17.34 Å³ per atom, 11.47 g/cm³", "Neighbours: Gd has 12 Ru (9 at 3.07 and 3 at 3.17 Å) and 4 Gd (3 at 3.23 and 1 at 3.24 Å). Ru1 has 6 Ru at 2.69 Å and 6 Gd at 3.07 Å [icosahedron]. Ru2 has 6 Ru (2 at 2.55, 2 at 2.66 and 2 at 2.69 Å) and 6 Gd (4 at 3.07 and 2 at 3.17 Å) [icosahedron].", "Formation energy: −0.231 eV per atom, from hcp Gd (space group P6_3/mmc, antiferromagnetic in PBEsol, unlike the real metal) and hcp Ru (space group P6_3/mmc).", "Magnetism: ferromagnetic, with a net moment of 6.83 μB per formula unit (μ₀M = 1.531 T). The moments within atomic spheres, whose radii are about 0.4 of each atom's shortest bond and so grow with it, are Gd 6.98, Ru1 −0.10, Ru2 −0.14 μB.", "This is the lowest state found from nine collinear starts. On the structure relaxed from parallel spins, rougher runs with fewer k-points give the states these energies in meV per Gd, by the share of Gd–Gd pairs that are opposed: parallel, 0; 3/4 at 3.24 Å, none at 5.21 Å and none at 5.61 Å, +5.5; 3/4 at 3.24 Å, 2/3 at 5.21 Å and all at 5.61 Å, +9.0; half at 3.24 Å, 2/3 at 5.21 Å and all at 5.61 Å, +9.1; all at 3.24 Å, none at 5.21 Å and all at 5.61 Å, +14.1. With each relaxed and with the full k-points, the best other state lies 5.9 meV per Gd higher. The list leaves out further states, from +9.5 up.", "Band gap (PBEsol): none, so it is a metal. The density of states at the Fermi level, averaged over about 0.1 eV, is 1.07 per eV per atom. Its spin polarisation is 10%, in favour of the majority spin."]}, "run_times": {"this_calculation": ["PBEsol single point, 8 runs (12 atoms, spin-polarised): from 7 s (75 k-points) to 61 s (600 k-points) on 4 vCPUs (AMD EPYC), summing to 2.8 min.", "PBEsol single point, 5 runs (spin-polarised, light settings): from 15 s to 69 s (both of those: 24 atoms, 96 k-points) on 16 vCPUs, summing to 2.8 min.", "PBEsol relaxation, 2 runs (12 atoms, spin-polarised, 5 steps): 22 s (245 k-points) and 33 s (600 k-points) on 16 vCPUs.", "PBEsol single point with band energies (12 atoms, 600 k-points, bands at 125 k-points, spin-polarised): 48 s on 16 vCPUs (Intel Xeon).", "Together these used 83 vCPU-minutes."]}}